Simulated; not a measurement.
{"material": "amorphous HfAl₂O₅", "defect": "interstitial F", "method": "These results are calculated by density functional theory, in the hybrid HSE06 unless a key names another functional. The film is modelled by 6 periodic cells, with no surface, which were chosen from 8 for a low energy and a wide gap. First the learned potential PET-MAD-S 1.6 quenched them from the melt at about 70 K/ps, with springs to keep hot anions from pairing. r²SCAN then aged each by keeping whichever of over 100 local disturbances lowered it, and r²SCAN+rVV10 relaxed it to zero stress. Plain r²SCAN then relaxed its atoms once more. Each site is a random hollow of a cell. The film only relaxes about the defect, and isn't melted or annealed with it, so an impurity that was there during growth may be bonded otherwise. The search can move the defect by a bond or more, and to another place at each charge. Our plane-wave PAW DFT code relaxed each charge at fixed volume and spin, first in r²SCAN (500 eV) from distorted starts and from the neighbouring charges' structures, and then in HSE06 (450 eV) from the best of those, at the k-point (¼, ¼, ¼), with Γ too for the band edges. Spin–orbit coupling and zero-point motion are left out. Charged cells have Kumagai and Oba's correction, and vertical levels that of Gake et al., both in our own code, with the film's dielectric constants from perturbation theory in r²SCAN, at Γ in one to three of its cells.", "known_error": "In our tests, mostly on vacancies, H and main-group guests in oxides and nitrides, a site's thermodynamic level in HSE06 moved by 0.05 eV in VASP at the same structures (root mean square), by 0.2 in a cell four times as large, and by 0.2 with 60% more starts, which moved a mean of six sites by 0.1. Most hardly moved, and a few by 1 eV or more. Those starts moved HSE06's vertical levels by 0.4 eV, and formation energies in both HSE06 and r²SCAN by 0.2, apart from two sites in Si₃N₄. Where we compared them, HSE06's gaps of such cells lay from about 1.5 eV under measured ones (SiO₂ and AlN) to about 1 over (Nb₂O₅), so whether a level near an edge is in a real film's gap isn't settled.", "check_against_measurements": "In HSE06, eleven vertical levels in amorphous oxides were 0.9 eV from measured absorption, photoemission and detrapping energies (root mean square), which misses our bar of 0.6, though an absorption also has the attraction that these leave out. The error in a change was 1.2 eV, against 2.1 for predicting none. HSE06's thermodynamic levels in two silicate glasses failed against redox potentials in melts: under 80% of pairs were in order, and changes were worse than predicting none. A melt compensates each charge and these cells don't, and the errors follow the defect's charge, by about 1 eV for each unit.", "definitions": "A level is the Fermi level at which two relaxed charges are equal in energy, whatever barrier lies between them. A vertical level keeps the atoms of its first charge, and has no attraction between electron and hole. Each method's edges are its own highest filled and lowest empty levels of the same cell with nothing added. They can be tail states, and they and the film's own traps can lie on the miscoordinated atoms that a fast quench leaves. U is the level at which a charge gains an electron less that at which it loses one. It is given only at sites where every carrier is on or beside the defect, so its mean needn't be the difference of the mean levels. A carrier counts as spread if under about half of it lies in a sphere of 15 atoms' volume. So small a cell can't hold a shallow, hydrogen-like state. A state with no unpaired electron is spin-restricted. Each method has its own state of each charge, which is the lowest that it found, except that one with a spread carrier has to be 0.7 eV lower to count, and one with a carrier trapped elsewhere 0.5 eV. Charges that weren't tried can be lower, as the film itself can trap further carriers. A bond is any contact within 0.45 Å of the covalent radii's sum that no third atom bridges at over 80°. Formation energies have the Fermi level at the method's own valence edge, and exchange atoms with F₂ molecules. They leave out what the glass itself gained, where undoing the defect shows a gain. An atom's spin or share is that in its Voronoi cell.", "charges_tried": ["0", "−1"], "site": "1 of 6", "place_angstrom": [3.43, 2.2, 5.41], "the_host_cells_atoms_by_number_of_bonds_in_r2scan": {"Al": {"4": 7, "5": 19, "6": 2}, "Hf": {"5": 1, "6": 4, "7": 8, "8": 1}, "O": {"2": 2, "3": 48, "4": 20}}, "structure_before_relaxing_made_from_the_r2scan_host": {"lattice_angstrom": [[10.701, 0.429, -0.087], [0.432, 10.55, 0.058], [-0.091, 0.06, 11.03]], "positions_angstrom": {"Al1": [8.18, 1.33, 3.96], "Al2": [1.84, 8.14, 5.42], "Al3": [6.03, 7.65, 1.26], "Al4": [7.5, 6.1, 3.25], "Al5": [4.05, 1.26, 1.24], "Al6": [1.04, 1.0, 4.58], "Al7": [5.02, 3.07, 10.17], "Al8": [5.67, 1.06, 7.17], "Al9": [3.54, 5.79, 11.49], "Al10": [9.41, 4.62, 0.32], "Al11": [4.93, 4.91, 3.36], "Al12": [7.87, 7.43, 9.69], "Al13": [9.04, 1.75, 6.68], "Al14": [6.92, 3.25, 7.72], "Al15": [5.75, 8.58, 8.24], "Al16": [3.57, 0.97, 8.9], "Al17": [7.53, 7.32, 6.59], "Al18": [1.52, 2.68, 6.97], "Al19": [4.56, 9.72, 5.93], "Al20": [3.55, 9.8, 3.42], "Al21": [8.38, 9.15, 2.15], "Al22": [6.75, 5.09, 10.49], "Al23": [5.56, 7.41, 4.66], "Al24": [1.27, 4.99, 5.55], "Al25": [7.17, 3.0, 2.05], "Al26": [10.53, 2.21, 2.16], "Al27": [9.54, 9.46, 4.95], "Al28": [5.02, 1.67, 4.08], "Hf29": [1.59, 10.29, 7.63], "Hf30": [3.28, 8.94, -0.15], "Hf31": [6.68, 10.73, 10.71], "Hf32": [8.6, 4.65, 5.59], "Hf33": [10.26, 10.85, 10.45], "Hf34": [10.01, 4.77, 8.39], "Hf35": [0.98, 8.99, 2.26], "Hf36": [10.34, 6.63, 2.71], "Hf37": [1.98, 3.88, 2.41], "Hf38": [4.54, 4.37, 6.23], "Hf39": [2.85, 7.07, 8.22], "Hf40": [10.35, 7.93, 7.48], "Hf41": [1.39, 2.87, 10.62], "Hf42": [0.49, 6.99, 10.68], "O43": [7.77, 4.12, 0.75], "O44": [2.21, -0.12, 9.38], "O45": [5.91, 6.91, 2.87], "O46": [2.28, 8.47, 3.8], "O47": [3.92, 5.57, 7.66], "O48": [8.78, 2.19, 2.43], "O49": [4.36, 7.45, 0.81], "O50": [1.09, 3.23, 8.57], "O51": [11.25, 6.41, 8.71], "O52": [6.91, 9.18, 9.52], "O53": [6.84, 9.27, 1.28], "O54": [7.34, 1.5, 7.35], "O55": [7.25, 6.62, 4.98], "O56": [9.96, 6.26, 0.68], "O57": [0.4, 1.39, 6.24], "O58": [4.9, 4.82, 10.82], "O59": [1.22, 8.4, 8.51], "O60": [2.63, 2.28, 1.32], "O61": [0.47, 9.01, 6.15], "O62": [5.11, 2.75, 7.21], "O63": [5.61, 2.14, 0.77], "O64": [2.95, 10.68, 4.95], "O65": [8.56, 2.8, 5.08], "O66": [6.7, 4.52, 6.45], "O67": [4.15, 0.7, 2.89], "O68": [4.6, 5.9, 4.83], "O69": [1.1, 2.42, 3.57], "O70": [1.18, 7.02, 1.69], "O71": [2.02, 4.62, 0.33], "O72": [8.42, 10.05, 3.61], "O73": [3.07, 8.68, 6.64], "O74": [6.48, 3.74, 9.33], "O75": [4.26, 8.16, 9.1], "O76": [5.04, 10.22, 7.71], "O77": [9.79, 9.53, 1.17], "O78": [8.03, 0.95, 10.65], "O79": [5.19, 0.65, 5.5], "O80": [3.66, 5.06, 2.17], "O81": [6.91, 6.78, 0.01], "O82": [4.58, 10.53, 11.15], "O83": [8.78, 3.42, 7.53], "O84": [1.17, 5.21, 3.82], "O85": [10.11, 3.74, 10.13], "O86": [3.32, 2.5, 9.88], "O87": [9.06, 6.25, 7.04], "O88": [5.36, 1.34, 9.22], "O89": [10.69, 4.52, 6.23], "O90": [0.11, 0.19, 3.27], "O91": [10.96, 1.52, 0.46], "O92": [6.58, 1.87, 3.36], "O93": [1.4, 6.61, 6.29], "O94": [8.47, 5.59, 9.7], "O95": [8.94, 0.54, 5.42], "O96": [8.76, 8.59, 6.32], "O97": [2.52, 6.86, 10.29], "O98": [2.85, 9.69, 1.76], "O99": [2.57, 1.3, 7.43], "O100": [10.47, 8.35, 3.78], "O101": [6.9, 7.16, 8.23], "O102": [4.43, 3.36, 4.22], "O103": [6.62, 4.52, 2.99], "O104": [9.51, 8.24, 9.44], "O105": [2.5, 3.84, 6.05], "O106": [8.4, 7.4, 2.43], "O107": [5.84, 8.25, 6.37], "O108": [10.1, 0.73, 8.36], "O109": [1.08, 8.97, 11.05], "O110": [10.76, 3.94, 1.51], "O111": [9.09, 5.32, 3.73], "O112": [4.79, 8.92, 4.29], "F113": [3.43, 2.2, 5.41]}}, "gap_in_hse06_ev": 5.98, "gap_in_r2scan_ev": 4.72, "levels": [{"charges": "0/−1", "above_valence_edge_in_hse06_ev": 1.36, "below_conduction_edge_in_hse06_ev": 4.62, "above_valence_edge_in_r2scan_ev": 0.6, "notes_on_hse06": ["Here the spin changes on the atoms beside the F, and hardly on the F itself."]}], "vertical_levels": [{"from_charge": "0", "to_charge": "−1", "above_valence_edge_in_hse06_ev": 3.45, "below_conduction_edge_in_hse06_ev": 2.53}], "states_in_hse06": [{"charge": "0", "unpaired_electrons": 1, "carriers": "on or beside the defect", "lowest_of_the_charges_tried_at_fermi_levels": "below 1.36 eV", "formation_energy_in_hse06_ev": -0.35, "formation_energy_in_r2scan_ev": -0.73, "bonds_of_the_added_F": "Al at 1.83, Al at 1.90 Å", "atoms_with_most_spin": [{"atom": "O64", "spin": 0.55, "from_the_added_atom_angstrom": 2.3, "bonds": "Al at 1.82, Al at 1.83, Al at 2.30 Å"}, {"atom": "O46", "spin": 0.42, "from_the_added_atom_angstrom": 4.4, "bonds": "Al at 1.73, Al at 1.94, Hf at 2.18 Å"}], "other_minima": [{"uncorrected_energy_over_this_in_hse06_ev": -0.15, "unpaired_electrons": 1, "carriers": "some trapped elsewhere in the film"}], "unpaired_electrons_tried_in_either_method": [1], "starts": {"HSE06": 2, "r²SCAN": 14}, "largest_force_ev_per_angstrom": 0.009, "relaxed_positions_of_atoms_that_moved_over_0.15_angstrom": {"Al13": [9.06, 1.58, 6.93], "Al15": [5.82, 8.51, 8.37], "Al16": [3.51, 0.95, 9.18], "Al18": [1.84, 2.55, 6.89], "Al19": [4.8, 9.55, 6.02], "Hf34": [10.11, 4.72, 8.26], "O44": [2.04, -0.04, 9.52], "O47": [4.16, 5.77, 7.69], "O50": [1.13, 3.1, 8.46], "O52": [6.94, 9.11, 9.67], "O64": [2.61, 10.31, 4.76], "O65": [8.35, 2.89, 4.88], "O69": [0.83, 2.48, 3.46], "O76": [5.3, 10.07, 7.7], "O99": [2.76, 1.16, 7.55], "O105": [2.57, 4.11, 6.31], "O107": [5.89, 8.09, 6.32], "O110": [10.73, 3.87, 1.33], "F113": [2.48, 1.98, 5.19]}}, {"charge": "−1", "unpaired_electrons": 0, "lowest_of_the_charges_tried_at_fermi_levels": "above 1.36 eV", "formation_energy_in_hse06_ev": 1.02, "formation_energy_in_r2scan_ev": -0.14, "correction_included_in_hse06_ev": 0.06, "bonds_of_the_added_F": "Al at 1.82, Al at 1.84 Å", "unpaired_electrons_tried_in_either_method": [0], "starts": {"HSE06": 1, "r²SCAN": 9}, "largest_force_ev_per_angstrom": 0.016, "relaxed_positions_of_atoms_that_moved_over_0.15_angstrom": {"Al2": [1.95, 8.4, 5.39], "Al13": [9.12, 1.61, 6.89], "Al18": [1.75, 2.66, 6.87], "Al19": [4.68, 9.66, 6.02], "Hf38": [4.63, 4.5, 6.29], "O46": [2.31, 8.28, 3.71], "O47": [4.22, 5.82, 7.7], "O64": [2.65, 10.32, 4.99], "O65": [8.41, 2.89, 4.89], "O67": [4.0, 0.76, 2.99], "O69": [0.88, 2.41, 3.41], "O93": [1.43, 6.77, 6.27], "O105": [2.58, 4.22, 6.39], "O110": [10.71, 3.88, 1.37], "F113": [2.39, 2.18, 5.21]}}]}